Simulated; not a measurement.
{"material": "P2₁/c Pt₅Se₄(001) on Fm-3m Pt(110)", "family": "joints between two conductors", "design": {"substrate": "Pt", "film": "Pt5Se4", "fit": 1}, "method": "One abrupt interface between two stoichiometric slabs in vacuum, at 0 K, with the film strained to the substrate. Indices are on the axes of each space group's standard setting. Each crystal was relaxed beforehand in r²SCAN+rVV10 in VASP. The learned potential PET-MAD ranked its faces and endings, and with D3 chose the arrangement, and but for magnetic metals and some other magnets set the film's thinning and inner displacements and each slab's far face, which DFT holds as they are. r²SCAN+rVV10 in our DFT code (PAW, 480 eV, dipole correction) relaxed up to 6 Å on each side of the interface, and the same atoms of each slab alone, for up to three pairs of endings. The values are those of the pair with the highest work of separation less the cost of its two cuts, which is the potential's less what the bare slabs gain in DFT.", "check_against_measurements": {"summary": "The works were compared with published values for 30 pairs. The 6 pairs of solid elements, whose values rest on estimated surface energies, were 0.27 J/m² off (root mean square), but the 24 of a metal on a carbide, nitride or boride, mostly measured as liquid drops and then raised by 28% (the median by which the solid metals' calculated surface energies exceed their liquids' measured surface tensions), were 1.3 J/m² too high on average, and their differences hardly beat predicting none (1.15 against 1.26 J/m²). The work functions of 41 faces, nearly all of elements, were 0.31 eV off, and 0.11 eV too low on average. Works between other compounds, and the distance, are unchecked. About a fifth of the library was added after this comparison: most of its magnets, ordered alloys and semimetals, every crystal of over 24 atoms, and those with Pr, Nd or a noble gas.", "properties": {"work of separation": {"bar": "missed, with an error in a change of 1.18 J/m², against a bar of 0.45 and 1.44 for predicting no change", "least_change_taken_as_resolved": "1.45 J/m²"}, "contact potential": {"bar": "missed, with an error in a change of 0.41 eV, against a bar of 0.30 and 0.82 for predicting no change", "least_change_taken_as_resolved": "0.45 eV"}}}, "warnings": ["Nothing tests how far the two crystals would react in time, or whether this interface could be grown. Other faces, endings or oxygen contents can give very different values."], "substrate": {"formula": "Pt", "space_group": "Fm-3m", "lattice_lengths_A": [3.935, 3.935, 3.935], "face": "(110)", "cells_in_the_ending": 1, "outer_planes_before_relaxing": "Pt, Pt at 1.4 Å, Pt at 2.8 Å", "bare_work_function_eV": 5.45}, "film": {"formula": "Pt5Se4", "space_group": "P2_1/c", "lattice_lengths_A": [6.603, 4.636, 11.174], "face": "(001)", "cells_in_the_ending": 1, "outer_planes_before_relaxing": "Pt, Se₂ at 0.3 Å, Pt₃ at 1.9 Å", "on_the_relaxed_bare_face": "each element's outermost atom lies at a depth of 0.0 Å for Pt and 0.0 Å for Se", "note": "The lattice lengths are the unstrained crystal's, and the bare levels the strained film's.", "bare_work_function_eV": 5.45}, "fit": "1 cell of Pt₅Se₄(001) on 3 of Pt(110), with [010] along [1-1-2], in 32.9 Å² and 54 atoms; the film is strained by +4.0% and +3.2% in the plane and −3.8% along its normal", "values": {"work_of_separation_J_per_m2": 2.5, "shortest_distance_across_A": 2.45, "contact_potential_eV": -0.01}, "standard_errors": {}, "definitions": {"work_of_separation_J_per_m2": "The energy to part the interface into two relaxed slabs, with the film still strained.", "shortest_distance_across_A": "The shortest distance between an atom of the substrate and one of the film.", "contact_potential_eV": "The film's work function less the substrate's, on the bare faces that join."}, "search": ["the learned potential PET-MAD, with D3's dispersion, relaxed 32 placings, and has a work of separation of 2.68 J/m² for this one", "Pt₅Se₄ ends, before relaxing and in one cell of its face, in Pt, Se₂ at 0.3 Å, Pt₃ at 1.9 Å"], "other_endings": [], "bonding": "shortest distance across 2.45 Å (Se–Pt, the film's atom first); contacts within 1.17 times their covalent radii and 0.7 Å of both atoms' shortest: Se–Pt 12.2 per nm² at 2.45–2.78 Å, Pt–Pt 9.1 per nm² at 2.65–3.14 Å", "structure": {"cell_A": [[2.783, 3.935, 0.0], [-5.566, 3.935, 0.0], [0.0, 0.0, 40.32]], "symbols": "Pt Pt Pt Pt Pt Pt Pt Pt Pt Pt Pt Pt Pt Pt Pt Pt Pt Pt Pt Pt Pt Pt Pt Pt Pt Pt Pt Pt Se Se Pt Pt Pt Se Se Pt Pt Se Se Pt Pt Pt Se Se Pt Pt Se Se Pt Pt Pt Se Se Pt", "substrate_atoms": 27, "positions_from_the_learned_potential_A": [[-2.77, 3.94, 6.95], [-1.38, 5.9, 8.13], [0.0, 3.94, 9.63], [-1.39, 5.9, 11.01], [-2.78, 3.94, 12.38], [-1.39, 5.91, 13.76], [-2.78, 3.94, 15.17], [-1.4, 5.9, 16.54], [-2.79, 3.92, 18.02], [-5.55, 3.94, 6.95], [-4.17, 5.9, 8.13], [-2.78, 3.94, 9.63], [-4.17, 5.9, 11.01], [0.0, 0.0, 12.38], [-4.17, 5.9, 13.78], [2.78, 3.93, 15.17], [-4.2, 5.85, 16.59], [-2.76, 7.77, 17.94], [0.01, 3.94, 6.95], [-1.38, 1.97, 8.13], [-5.56, 3.94, 9.63], [-1.39, 1.97, 11.01], [0.0, 3.94, 12.38], [-1.39, 1.96, 13.77], [0.0, 3.94, 15.14], [-1.35, 2.01, 16.55], [0.01, 4.03, 17.89], [0.77, 3.34, 33.35], [-2.36, 7.29, 33.37], [-1.68, 3.35, 33.25], [0.75, 1.31, 31.75], [-1.98, 1.44, 31.71], [-1.95, 5.33, 31.78], [0.52, 3.32, 30.26], [-4.41, 3.35, 30.25], [-1.95, 3.38, 29.94], [2.23, 3.38, 28.33], [-2.51, 4.98, 28.03], [-1.4, 1.75, 27.94], [-4.27, 4.02, 26.51], [0.37, 2.67, 26.49], [-0.56, 5.26, 26.48], [2.14, 3.58, 25.05], [-2.31, 4.29, 24.96], [-1.49, 1.96, 24.67], [-2.9, 5.93, 23.09], [-0.44, 6.0, 22.73], [0.21, 2.04, 22.74], [-2.88, 4.01, 21.21], [2.71, 3.98, 21.33], [-0.05, 4.01, 21.3], [-3.15, 6.04, 19.73], [-2.42, 1.88, 19.55], [-0.0, 2.0, 19.58]], "relaxed_positions_A": [[-2.77, 3.94, 6.95], [-1.38, 5.9, 8.13], [0.0, 3.94, 9.63], [-1.39, 5.9, 11.01], [-2.78, 3.94, 12.38], [-1.4, 5.91, 13.76], [-2.79, 3.93, 15.16], [-1.4, 5.89, 16.52], [-2.81, 3.91, 18.05], [-5.55, 3.94, 6.95], [-4.17, 5.9, 8.13], [-2.78, 3.94, 9.63], [-4.17, 5.9, 11.01], [0.0, 0.0, 12.38], [-4.17, 5.9, 13.78], [2.77, 3.92, 15.16], [-4.2, 5.84, 16.6], [-2.77, 7.76, 17.94], [0.01, 3.94, 6.95], [-1.38, 1.97, 8.13], [-5.56, 3.94, 9.63], [-1.39, 1.97, 11.01], [0.0, 3.94, 12.38], [-1.39, 1.96, 13.77], [0.01, 3.94, 15.14], [-1.36, 2.02, 16.55], [-0.0, 4.04, 17.88], [0.82, 3.34, 33.38], [-2.31, 7.29, 33.41], [-1.64, 3.35, 33.28], [0.8, 1.31, 31.78], [-1.93, 1.44, 31.74], [-1.9, 5.33, 31.82], [0.57, 3.32, 30.29], [-4.37, 3.35, 30.29], [-1.9, 3.38, 29.97], [2.28, 3.38, 28.36], [-2.46, 4.98, 28.07], [-1.35, 1.75, 27.98], [-4.22, 4.02, 26.55], [0.42, 2.67, 26.53], [-0.51, 5.26, 26.52], [2.19, 3.59, 25.08], [-2.26, 4.29, 25.0], [-1.44, 1.96, 24.7], [-2.86, 5.91, 23.1], [-0.41, 6.0, 22.73], [0.24, 2.03, 22.78], [-2.87, 4.01, 21.2], [2.73, 4.0, 21.37], [-0.05, 4.0, 21.33], [-3.16, 6.08, 19.76], [-2.42, 1.86, 19.55], [-0.01, 2.01, 19.59]], "largest_force_eV_per_A": 0.023}, "run_times": ["structure search with the learned potential PET-MAD and D3 (54 atoms): 94 s on 16 vCPUs (AMD EPYC).", "r²SCAN+rVV10 relaxation of a slab in our DFT code, 3 runs (27 to 54 atoms): 51 to 252 s each on 16 vCPUs (Intel Xeon).", "r²SCAN+rVV10 single point of a slab in our DFT code, 3 runs (27 to 54 atoms): 26 to 276 s each on 16 vCPUs (AMD EPYC, Intel Xeon)."]}